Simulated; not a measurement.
{"formula": "K2Zn(CN)4", "space_group": "Fd-3m", "property": "relaxed structure and ground state", "method": {"name": "PBE0", "program": "dft", "in_general": "The crystal is relaxed with density functional theory in a plane-wave PAW code, using PBE0, a hybrid functional with a quarter of exact exchange, with spin. DFT starts from a learned potential's guess (PET-MAD or PET-OMat) where that lies near the starting structure, and from the starting structure too where the guess goes far. A few collinear magnetic orders are tried wherever a moment survives, and the relaxation keeps the starting symmetry unless such an order lowers it. All this is at 0 K, for perfectly ordered crystals, without zero-point energy, spin–orbit coupling, a Hubbard U or long-range dispersion forces. Here r²SCAN relaxes each crystal first and searches its magnetic orders. PBE0 then relaxes it again on a coarser k-mesh, and its energy is corrected to the usual mesh by the change that r²SCAN shows between the two. In HSE06, where we tested it, that leaves an error of about 2 meV per atom in an insulator, and up to 20 in a metal. Where both functionals give a crystal no moments and a gap of over 0.15 eV, and r²SCAN shows that the coarser mesh displaces its structure, that is corrected in the same way."}, "values": {"volume_Å3_per_atom": 22.88, "density_g_per_cm3": 1.63, "formation_energy_eV_per_atom": -0.148, "band_gap_eV": 8.64, "least_direct_gap_eV": 8.72, "magnetic_order": "none"}, "structure": {"origin_choice": 2, "cell": {"a": 12.627}, "sites": [["K", "16c", 0, 0, 0], ["Zn", "8b", 0.375, 0.375, 0.375], ["C", "32e", 0.2828, 0.2828, 0.2828], ["N", "32e", 0.2299, 0.2299, 0.2299]], "relaxed_in": "PBE0", "starting_structure": "a calculated one from the Materials Project", "before_relaxation": {"space_group": "Fd-3m", "origin_choice": 2, "cell": {"a": 12.698}, "sites": [["K", "16c", 0, 0, 0], ["Zn", "8b", 0.375, 0.375, 0.375], ["C", "32e", 0.2835, 0.2835, 0.2835], ["N", "32e", 0.2301, 0.2301, 0.2301]]}}, "notes_on_the_results": {"notes": ["Relaxed K₂Zn(CN)₄: space group Fd-3m, 22 atoms in the primitive cell, 22.88 Å³ per atom, 1.63 g/cm³", "Neighbours: K has 6 N at 2.92 Å [KN₆ octahedron, angles 80 to 100°]. Zn has 4 C at 2.02 Å [ZnC₄ tetrahedron]. C has 1 N at 1.16 Å and 1 Zn at 2.02 Å (N–C–Zn 180°). N has 1 C at 1.16 Å and 3 K at 2.92 Å.", "Formation energy: −0.148 eV per atom, from bcc K (space group Im-3m), hcp Zn (space group P6_3/mmc), graphite (space group P6_3/mmc) and N₂ molecules.", "Magnetism: no moments.", "r²SCAN had relaxed the crystal to 22.23 Å³ per atom.", "Band gap (PBE0): 8.64 eV, indirect, from X to Γ. The least direct gap is 8.72 eV, at Γ. On this structure r²SCAN's gap is 6.62 eV, and its least direct gap is 6.69 eV."]}, "run_times": {"this_calculation": ["The learned potential PET-MAD, first guess at the structure, which DFT may not use (22 atoms): 9 s on 4 vCPUs (AMD EPYC).", "r²SCAN single point, 4 runs (22 atoms): from 8 s (2×2×2 k-mesh) to 19 s (3×3×3 k-mesh, spin-polarised) on 4 vCPUs, summing to 46 s.", "r²SCAN relaxation (22 atoms, 3×3×3 k-mesh, 5 steps): 10 s on 4 vCPUs (AMD EPYC).", "PBE0 relaxation (22 atoms, 2×2×2 k-mesh, 5 steps): 21 s on 16 vCPUs (Intel Xeon).", "r²SCAN single point with band energies (22 atoms, 3×3×3 k-mesh, bands at 22 k-points): 5 s on 16 vCPUs (AMD EPYC).", "r²SCAN single point with band energies (22 atoms, 3×3×3 k-mesh, bands at 18 k-points): 24 s on 4 vCPUs (Intel Xeon).", "PBE0 single point (22 atoms, 16 k-points): 17 s on 16 vCPUs (AMD EPYC).", "Together these used 17 vCPU-minutes."]}}